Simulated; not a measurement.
{"formula": "SrAl2O(BO3)2", "space_group": "R-3c", "property": "band gap under pressure", "method": {"name": "r²SCAN, from cells of slightly less and more volume with the shape and atoms relaxed, at 0 K", "program": "dft", "known_error": "In our tests of r²SCAN on nine mostly stiff crystals without moments, the gap's dE/d ln V was on average 1.0 eV from the measured one and its dE/dP 7 meV per GPa, though a soft crystal's error per GPa can be many times that."}, "notes": ["The remaining notes are on the crystal's structure and ground state.", "The gap in r²SCAN is typically 20 to 30% too narrow, by our tests."], "structure": {"cell": {"a": 4.915, "c": 47.997}, "sites": [["Sr", "6b", 0, 0, 0], ["Al", "12c", 0, 0, 0.215], ["B", "12c", 0, 0, 0.1327], ["O", "6a", 0, 0, 0.25], ["O", "36f", 0.0293, 0.4229, 0.0327]], "relaxed_in": "r²SCAN", "starting_structure": "a measured one from the Crystallography Open Database"}, "values": {"gap_slope_with_pressure_meV_per_GPa": 34.2, "gap_slope_with_log_volume_eV": -3.51, "least_direct_gap_slope_with_log_volume_eV": -3.51, "hydrostatic_bulk_modulus_GPa": 103}, "ground_state": {"method": "r²SCAN", "program": "dft", "energy_above_hull_meV_per_atom": 22, "band_gap_eV": 5.31, "magnetic_order": "none"}, "notes_on_the_results": {"notes": ["With 2% less and more volume (steps of 0.02 in ln V), and the shape and atoms relaxed, the pressure changes by +2.15 and −1.96 GPa, which is a bulk modulus of 103 GPa. Each 1% of volume changes a by 0.28% and c by 0.45%.", "The r²SCAN gap changes by +69 meV when squeezed and by −72 meV when stretched, so dE/d ln V is −3.51 eV and dE/dP is 34.2 meV per GPa.", "The gap stays direct, so the least direct gap has nearly the same slope."]}, "run_times": {"this_property": ["r²SCAN relaxation in a fixed cell, 5 runs (24 atoms, 128 k-points): from 8 s (2 steps) to 14 s (5 steps) on 16 vCPUs (AMD EPYC), summing to 54 s.", "r²SCAN single point with band energies, 3 runs (24 atoms, 49 k-points, bands at 25 k-points): 6 to 7 s each on 16 vCPUs (AMD EPYC), summing to 19 s.", "Together these used 19 vCPU-minutes."]}}